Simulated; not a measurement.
{"formula": "Sr2MgBiSb", "space_group": "Cmc2_1", "property": "point defect", "of": {"defect": "Mg vacancy"}, "method": {"name": "HSE06 supercell at one k-point, with the atoms held where r²SCAN+rVV10 left them after a search in PBEsol, and corrected for its size", "program": "VASP 6.6.1, with our DFT code for the band gap and the permittivities, and pydefect 0.10.1 for the correction", "known_error": "This sort of defect wasn't checked systematically, but donors' levels deeper than 0.1 eV were 0.3 eV from measured ones on average, and anion vacancies' 0.5 eV; it binds localised holes less deeply than our study in r²SCAN, by up to 2 eV in the widest gaps."}, "notes": ["Charges from +4 to −2 were calculated, in a supercell of 50 atoms whose images lie 12.2 Å apart. There, at one mean-value k-point, away from Γ, VASP relaxed 27 defect structures with PBEsol, and then, with r²SCAN+rVV10, the best at each charge that the defect held. A relaxation stops, often at its first step in the second functional, once it is predicted to gain under 4 meV more in the first or 8 meV in the second, and that gain is counted. One that runs out of steps may have up to 50 meV left. The size correction (after Kumagai and Oba) uses a static permittivity of 14.9 to 15.8 by axis.", "At a charge of 0 or above, the vacancy's holes can bond the anions around it in many ways. So further starting structures brought those anions together, or moved one towards the empty site. The most promising new structures, if any, were also relaxed in r²SCAN+rVV10, and count where it finds them clearly lower. A still lower one isn't ruled out.", "A shallow level's depth isn't the hybrid's own, since the model takes its mass and permittivity from the study in r²SCAN.", "The remaining notes are on the crystal's structure and ground state.", "Without spin–orbit coupling, the gap in r²SCAN+rVV10 of a compound of Pb, Bi or Po can be far wider than the real one, as it is in PbTe and Bi₂Te₃.", "With spin–orbit coupling a gap in r²SCAN+rVV10 is usually too narrow, so it needn't be nearer the real one than the gap without."], "caution": "Some of these results are doubtful; see the notes after them.", "structure": {"cell": {"a": 4.822, "b": 18.128, "c": 7.845}, "sites": [["Sr", "4a", 0, 0.0262, 0], ["Sr", "4a", 0, 0.1993, 0.3149], ["Mg", "4a", 0, 0.4051, 0.1557], ["Bi", "4a", 0, 0.173, 0.7501], ["Sb", "4a", 0, 0.4371, 0.7875]], "relaxed_in": "r²SCAN+rVV10", "starting_structure": "a calculated one from the Open Quantum Materials Database"}, "values": {"host_band_gap_eV": 1.18, "stable_charges": null, "transition_levels": [{"charges": "+2/-1", "above_valence_band_eV": null, "below_conduction_band_eV": null}, {"charges": "-1/-2", "above_valence_band_eV": 0.1, "below_conduction_band_eV": 1.08, "kind": "shallow acceptor"}]}, "ground_state": {"method": "r²SCAN+rVV10", "program": "our DFT code", "energy_above_hull_meV_per_atom": 0, "magnetic_order": "none"}, "notes_on_the_results": {"notes": ["VASP then ran HSE06 on two of the defect's structures and on the perfect cell, with the atoms held. Those are the states that were stable in r²SCAN or might become so. The valence-band top is the perfect cell's highest level, moved by r²SCAN's step from its k-point to the true top, and the gap of 1.2 eV is HSE06's by our DFT code. These values leave out spin–orbit coupling, which narrows the ground state's gap by 0.34 eV.", "A hybrid can put a charge's structures and spins in another order than r²SCAN+rVV10 does, and tends to favour bonds between anions. So any other one that r²SCAN+rVV10 had relaxed was to be repeated too, if by r²SCAN+rVV10's differences of energy it would come within 0.2 eV of being stable in HSE06, within 0.5 eV at a charge that HSE06 hadn't yet run, or within 0.8 eV where it has more such bonds than r²SCAN+rVV10's choice. That added two runs, at a charge of +2. By those, the charge of +2 comes out stable too. Five further states at a charge of +4, +3, +1 and 0 were left out, since r²SCAN+rVV10 holds their carriers only loosely. One of them may be stable all the same.", "As the Fermi level rises through the gap, the defect's charge seems to go from +2 to −1, then −2. (+2/−1) isn't settled: at a charge of 0, its hole might trap itself in so polar a crystal, and no distortion that would trap it was calculated. The charge of +2 may not be stable at all, since the state at a charge of 0 may lie lower. (−1/−2) is shallow: no deeper state of its hole was found, and a hydrogen-like model with a calculated band mass of 0.44 free-electron masses binds it by roughly 0.1 eV.", "Counting from the valence-band top, the study from r²SCAN+rVV10's energies, in the same gap, has (0/−1) not settled; (−1/−2) at 0.16 eV. That study's energy at a charge of −1 isn't plain r²SCAN's, whose self-interaction tends to spread a carrier. The trapped hole's energy is taken from its orbital, as calculated in the same structure without that carrier.", "At a charge of −2, its 2 nearest Bi (at first 2.89 Å away) move about 0.05 Å inwards, its 2 nearest Sb (at first 2.95 to 3.04 Å away) move about 0.2 Å outwards, and its 2 nearest Sr (at first 3.48 Å away) move about 0.3 Å inwards. At a charge of +2, one Bi atom nearby moves 2.7 Å, into the empty site, and then has 2 Sb at 3.07 to 3.14 Å, 1 Bi at 3.26 Å and 3 Sr at 3.52 to 3.62 Å.", "At a charge of −1, HSE06 leaves a force of 0.7 eV/Å, net of any in the perfect cell, on an atom of a localised state that misses being stable by 0.02 eV, so that state might gain up to some tenths of an eV by relaxing.", "These further numbers aren't settled. Another state at a charge of +2 isn't counted, since a carrier is held only weakly or loosely, and a distortion that wasn't calculated might trap it. If it is counted, then by HSE06's own states, at +2, −1 and −2, (+2/−2) lies 0.08 eV above the valence-band top.", "At a charge of +2 it has in effect become Bi on Mg's site beside a vacancy of Bi. No barrier to that change was calculated, so a plain vacancy may persist, with other levels. Only the nearest neighbours are listed, so longer bonds may be left out."]}, "run_times": {"this_property": ["Our DFT code, r²SCAN single point, 2 runs (10 atoms): 14 s (36 k-points) and 28 s (144 k-points) on 4 vCPUs (AMD EPYC).", "Our DFT code, r²SCAN single point with band energies, 2 runs (10 atoms, 36 k-points): 17 s (bands at 17 k-points) and 34 s (bands at 62 k-points) on 4 vCPUs (AMD EPYC).", "Our DFT code, HSE06 single point with band energies (10 atoms, 48 k-points, bands at 1 k-point): 2.0 min on 16 vCPUs (AMD EPYC).", "Our DFT code, r²SCAN single point with band energies (10 atoms, 48 k-points, bands at 4 k-points): 8 s on 4 vCPUs (AMD EPYC).", "Our DFT code, r²SCAN DFPT Γ-point phonons, permittivity and Born charges with their ground state (10 atoms, 80 k-points, 270-point k-mesh for the density and further k-points of its own for the field's response): 1.7 min on 16 vCPUs (AMD EPYC).", "pydefect, finite-size charge corrections, 30 runs: 2 to 4 s each on 4 vCPUs, summing to 74 s.", "Its runs, timed or not, include those on the perfect crystal, and the semilocal search for the defect's structures."]}}